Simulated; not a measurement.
{"formula": "CaOsBr6", "space_group": "C2/m", "property": "relaxed structure and formation energy", "method": {"name": "r²SCAN+rVV10", "program": "dft", "known_error": "On crystals of molecules or chains in our tests, it missed measured formation enthalpies by 0.07 eV per atom and volumes by 3% on average. Its competing phases and elements may have used any of our builds. Put on one zero, their energies agreed within 0.13 meV per atom in nine of ten, but about one magnetic run in fifty ended in another state."}, "notes": ["DFT took every step of the relaxation. No distortion of lower symmetry was looked for, except any that an order of spins or orbitals brings, so the crystal may be unstable against one.", "The values with spin–orbit coupling rest on a further run, with no atom moved and the spins started along c. All the others leave it out.", "The hull is built from a list of measured and predicted phases of these elements, in the same method. Most of those were relaxed by a learned potential and then loosely by DFT, which in a few left the potential's cell as it was.", "In our tests the cohesive energies of 22 transition metals missed by 0.4 eV per atom on average, and a compound carries its elements' errors in proportion.", "A label such as Br1 counts that element's sites, in the structure's order.", "The formation energy is relative to fcc Ca, hcp Os and solid Br₂.", "Our list of phases has no other structure of this formula, so none was compared.", "Its gap is called direct or indirect in the zone of the magnetic cell, which is twice as large as the crystal's primitive cell and folds its bands.", "Its two gaps alone don't show whether spin–orbit coupling has inverted the bands.", "Without a U, the gap in r²SCAN+rVV10 of a compound with moments on an open d shell can be several times too narrow.", "With spin–orbit coupling a gap in r²SCAN+rVV10 is usually too narrow, unless the bands are inverted, so it needn't be nearer the real one than the gap without.", "The magnetic orders were compared without spin–orbit coupling, which is strong on Os, and can change which is lowest.", "r²SCAN+rVV10 can choose the wrong magnetic order, or give one to a crystal that really has none."], "caution": "Some of these results are doubtful; see the notes after them.", "values": {"formation_energy_eV_per_atom": -0.928, "energy_above_hull_meV_per_atom": 71, "cohesive_energy_eV_per_atom": 3.39, "band_gap_eV": 0.47, "gap_is_direct": true, "least_direct_gap_eV": 0.47, "density_g_per_cm3": 4.28, "volume_Å3_per_atom": 34.42, "magnetic_order": "antiferromagnetic", "kind_of_order_is_decided_in_this_method": false, "net_moment_μB_per_formula_unit": 0.0, "formation_energy_with_spin_orbit_eV_per_atom": -0.924, "band_gap_with_spin_orbit_eV": 0.22, "dimensions_of_bonding": 1, "is_polar": false, "nearest_neighbours_Å": {"Os–Br": 2.49, "Ca–Br": 2.87}, "neighbours": {"Ca": "6 Br (4 at 2.87 and 2 at 2.88 Å) [CaBr₆ octahedron, angles 76 to 104°]", "Os": "6 Br (2 at 2.49 and 4 at 2.50 Å) [OsBr₆ octahedron]", "Br1": "1 Os at 2.49 Å and 1 Ca at 2.88 Å", "Br2": "1 Os at 2.50 Å and 1 Ca at 2.87 Å"}, "shortest_distances_of_other_pairs_Å": {"Ca–Os": 3.42}, "lowest_mixture_of_other_formulas": [{"formula": "OsBr4", "space_group": "Cmmm", "share_of_atoms": 0.625, "formation_energy_eV_per_atom": -0.218, "structure_is_by_analogy": true}, {"formula": "CaBr2", "space_group": "R-3m", "share_of_atoms": 0.375, "formation_energy_eV_per_atom": -2.298, "structure_is_from": "Alexandria"}], "energy_above_that_mixture_meV_per_atom": 71, "lower_form_from_a_second_start": {"space_group": "P-31m", "cell": {"a": 6.553, "c": 6.776}, "sites": [["Ca", "1a", 0, 0, 0], ["Os", "1b", 0, 0, 0.5], ["Br", "6k", 0.3152, 0, 0.2906]]}}, "structure": {"cell": {"a": 8.176, "b": 10.551, "c": 6.846, "beta": 111.19}, "sites": [["Ca", "2a", 0, 0, 0], ["Os", "2c", 0, 0, 0.5], ["Br", "4i", 0.2698, 0, 0.4109], ["Br", "8j", 0.1342, 0.1696, 0.7654]], "relaxed_in": "r²SCAN+rVV10", "before_relaxation": {"source": "a calculated one from the Alexandria database", "space_group": "C2/m", "cell": {"a": 8.655, "b": 11.537, "c": 6.927, "beta": 111.16}, "sites": [["Ca", "2a", 0, 0, 0], ["Os", "2c", 0, 0, 0.5], ["Br", "4i", 0.2565, 0, 0.409], ["Br", "8j", 0.1274, 0.1556, 0.7651]]}}, "notes_on_the_results": {"notes": ["A second start reached a lower form with another magnetic state, so the kind of order isn't decided.", "Through its 6 Br, Ca shares faces with 2 Os. Through its 6 Br, Os shares faces with 2 Ca.", "The strongest bonds, judged by their lengths, form chains, and the shortest contact between those is Br–Br at 3.51 Å.", "Started from a learned potential's guess instead, DFT relaxes the crystal into another form, with space group P-31m and 31.50 Å³ per atom, which is 16 meV per atom lower, and which the energy above the hull doesn't count. That form is ferromagnetic, with moments of up to 1.27 μB within atomic spheres.", "Neighbours in that form: Ca has 6 Br at 2.85 Å [CaBr₆ octahedron, angles 78 to 102°]. Os has 6 Br at 2.51 Å [OsBr₆ octahedron]. Br has 1 Os at 2.51 Å and 1 Ca at 2.85 Å. The shortest Ca–Os distance is 3.39 Å.", "In that form the strongest bonds, judged by their lengths, form chains, and the shortest contact between those is Br–Br at 3.73 Å.", "The other values and the later notes are of the crystal, and not of that form.", "The CaBr₂ in the mixture lies 7 meV per atom below a measured form, which is in space group Pnnm (COD 4031227).", "By the formula's charges, its Os has four 5d electrons, and in an octahedron spin–orbit coupling usually leaves such an ion with no moment (J = 0). So the real crystal may well have no moments on Os, and no order of them. In our tests K₂OsBr₆ and Ba₂YIrO₆ kept their moments even with the coupling, though both are really non-magnetic (Warzanowski et al., doi:10.1103/PhysRevB.108.125120, 2023; and Hammerath et al., arXiv:1707.06027, 2017)."]}, "run_times": {"relaxation_and_ground_state": ["The learned potential PET-MAD, first guess at the structure, which DFT may not use (8 atoms): 11 s on 4 vCPUs (AMD EPYC).", "r²SCAN+rVV10 single point, 5 runs (8 atoms): from 7 s (72 k-points, light settings) to 14 s (36 k-points, spin-polarised) on 4 vCPUs (Intel Xeon), summing to 46 s.", "r²SCAN+rVV10 single point, 25 runs (spin-polarised): from 4 s (8 atoms, 90 k-points, light settings) to 19 s (8 atoms, 192 k-points) on 16 vCPUs (Intel Xeon), summing to 3.8 min.", "r²SCAN+rVV10 relaxation, 12 runs (spin-polarised): from 8 s (8 atoms, 72 k-points, 4 steps) to 36 s (16 atoms, 50 k-points, 7 steps) on 16 vCPUs (Intel Xeon), summing to 3.4 min.", "r²SCAN+rVV10 single point with band energies, 3 runs (16 atoms, spin-polarised): from 11 s (24 k-points, bands at 12 k-points) to 54 s (72 k-points, bands at 109 k-points) on 16 vCPUs (Intel Xeon), summing to 98 s.", "r²SCAN+rVV10+SOC single point with band energies, 2 runs (16 atoms, 24 k-points): 44 s (bands at 12 k-points) and 51 s (with a search for the band edges over many further k-points) on 16 vCPUs (Intel Xeon).", "Together these used 2.8 vCPU-hours."]}}